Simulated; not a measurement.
{"material": "A monolayer of SnS, of SnS's type, at −2% strain along y (with x held)", "series": ["A monolayer of SnS: the strain along y (with x held) changes"], "method": "Plane-wave PAW DFT in VASP, with static nuclei and a dipole correction, for a free-standing layer. It's relaxed in r²SCAN+rVV10 at 500 eV and 10×10 k-points, and everything is relaxed again in each of r²SCAN, PBEsol and LDA. The strain is from each method's own relaxed lattice (positive is tensile), and is held. No larger cell was tried, so an antipolar or other form could lie lower. HSE06 gives single points on the r²SCAN+rVV10 structures, at 350 eV and 8×8 k-points. Levels are generalised Kohn–Sham ones, on the mesh and the lines of symmetry, or for HSE06 on its mesh and at the main method's edges and valleys. Spin–orbit coupling is left out unless it's named, and starts with spin were tried in r²SCAN+rVV10. The layer's type of structure is assumed, and it may never have been made in that form. The polar form is tested by shaking it and relaxing it again without symmetry, in one cell. A reversal is the same in every cell, on the polar form's lattice. Its path is a climbing-image elastic band without symmetry, by way of the lowest of several forms that lie midway between the polarities. Any other of those that lies under that band's top gets a band too, and the lowest top, to within 1%, is the barrier. It's tested for a lower way beside it, by its curvatures or, if it's a midway form, by a shake. HSE06's barrier is only the highest of its energies at the summits and wells of r²SCAN+rVV10's path, and not its own saddle's. Real layers switch by nuclei and moving walls, so the barrier gives no coercive field or Curie temperature. The FFT grids are set by hand, so that compared runs share them, and VASP warns wherever one is under its accurate size.", "definitions": "The layer has two puckered planes, in a rectangular cell of 4 atoms. Its polar shift is the metals' along x (armchair), against the chalcogens that they face across the layer. The polarisation is the dipole per area, from Berry phases on the straight way from no shift, and the effective charge is a metal's share of that dipole over the shift. The barrier is the top of the path over the polar form, with that form's lattice held.", "known_errors": ["Against measurements, r²SCAN+rVV10's mean absolute error, as a share of their mean, is 0.4% for lattice constants (16 values; 8% in changes between like cases, with 15 of 16 the right way; mark met); 21% for polar displacements in the types of NbOI₂ and CuInP₂S₆ (8 values, mostly too low; 33% in changes between like cases, with 5 of 5 the right way; mark missed); 5% for the metals' pairing in NbOI₂'s type (3 values, mostly too high; 16% in changes between like cases, with 3 of 3 the right way; mark met); and it's right on whether one cell is polar, antipolar or centred for 17 of 17 compounds (mark met). The marks are our own, and were set beforehand. Nearly all those measurements are of bulk crystals, and some at room temperature. They don't include the lattices of SnS, SnSe, GeS or GeSe, on which the methods differ far more.", "Polarisations and barriers weren't checked against measurements. In an early sample of these monolayers, r²SCAN+rVV10's barriers differ from the RPA's by 4.6% (4 cases, mostly above, and 8% at worst). A barrier depends steeply on the lattice. Repeats with other shakes and four times the search found no lower form, and moved the relaxed barriers by up to 0.2 meV a cell in SnS, GeSe and In₂Se₃, and 2.5 meV (0.9%) in CuInP₂S₆.", "In an early sample, Quantum ESPRESSO differs from VASP by 0.1% (2 cases, mostly below, and 0.8% at worst) in the polarisation, and 3.0% (2 cases, and 47% at worst) in the barrier. Each such percentage is the sum of the differences' sizes over the sum of the values'. A later case can differ by more than the sample's worst.", "Band edges and gaps weren't checked against measurements. These methods' gaps, HSE06's included, are usually under a free layer's quasiparticle gap."], "verdict": {"r²SCAN+rVV10": "The polar form is a local minimum.", "r²SCAN": "The polar form is a local minimum.", "PBEsol": "The polar form is a local minimum.", "LDA": "The polar form is a local minimum.", "methods_agree_on_whether_it_has_a_stable_polar_form": "yes"}, "form_relaxed_from_a_polar_start": {"r²SCAN+rVV10": {"lattice_A": [4.336, 3.885], "thickness_A": 3.01, "polar_shift_A": 0.418}, "r²SCAN": {"lattice_A": [4.485, 3.868], "thickness_A": 2.97, "polar_shift_A": 0.499}, "PBEsol": {"lattice_A": [4.088, 3.964], "thickness_A": 2.91, "polar_shift_A": 0.136}, "LDA": {"lattice_A": [4.028, 3.921], "thickness_A": 2.98, "polar_shift_A": 0.123}, "r²SCAN+rVV10_bonds_A": ["Sn: 1 S at 2.58, 2 S at 2.66, 2 S at 3.27"], "tension_along_x_and_y_N_per_m": {"r²SCAN+rVV10": [-0.34, -0.86], "r²SCAN": [-0.35, -0.85], "PBEsol": [-0.35, -0.84], "LDA": [-0.19, -0.67]}, "polarisation_pC_per_m": {"r²SCAN+rVV10": 352.0, "r²SCAN": 396.0, "PBEsol": 135.0, "LDA": 124.0, "HSE06": 351.0}, "effective_charge_e": {"r²SCAN+rVV10": 4.4, "r²SCAN": 4.3, "PBEsol": 5.0, "LDA": 5.0, "HSE06": 4.4}, "gap_eV": {"r²SCAN+rVV10": 1.752, "r²SCAN": 1.805, "PBEsol": 1.155, "PBEsol with spin–orbit coupling": 1.085, "LDA": 1.065, "HSE06": 2.06}, "valence_and_conduction_edges_against_the_vacuum_above_eV": {"r²SCAN+rVV10": [-4.89, -3.138], "r²SCAN": [-4.977, -3.172], "PBEsol": [-4.389, -3.234], "PBEsol with spin–orbit coupling": [-4.392, -3.307], "LDA": [-4.595, -3.53], "HSE06": [-5.033, -2.974]}, "their_places": {"r²SCAN+rVV10": ["Γ", "0.81 of the way from Γ to Y"], "PBEsol with spin–orbit coupling": ["0.75 of the way from Γ to X", "0.80 of the way from Γ to Y"], "HSE06": ["0.75 of the way from Γ to X", "0.81 of the way from Γ to Y"]}}, "other_forms'_energies_on_that_lattice_meV_per_cell": {"with no polar shift": {"r²SCAN+rVV10": 121.87, "r²SCAN": 228.84, "PBEsol": 1.79, "LDA": 1.08, "HSE06": 115.85}, "with the shift turned along y": {"r²SCAN+rVV10": 119.84, "r²SCAN": 223.85, "PBEsol": "relaxes to no shift", "LDA": "relaxes to no shift"}, "with the cell's two metals shifted opposite ways": {"r²SCAN+rVV10": 71.48, "r²SCAN": 98.1, "PBEsol": "relaxes to no shift", "LDA": "relaxes to no shift"}, "relaxed from a start with the two planes slid opposite ways, and the metals close together between the chalcogens": {"r²SCAN+rVV10": 401.71, "r²SCAN": 333.5, "PBEsol": 421.84, "LDA": 464.43}}, "reversal_with_the_lattice_held": {"barrier_meV_per_cell": {"r²SCAN+rVV10": 95.15, "r²SCAN": 166.76, "PBEsol": 1.79, "LDA": 1.08, "HSE06": 89.71}, "methods_agree_that_the_top_is_above_the_polar_form": "yes", "route": {"r²SCAN+rVV10": "By the form with the cell's two metals shifted opposite ways, with a top on each side of that.", "r²SCAN": "By the form with the cell's two metals shifted opposite ways, with a top on each side of that.", "PBEsol": "By the form with no polar shift, which is its top to within 0.5 meV.", "LDA": "By the form with no polar shift, which is its top to within 0.5 meV."}, "r²SCAN+rVV10_path": {"note": "The second half is the first one's image.", "distance_over_all_atoms_A": [0.0, 0.14, 0.26, 0.41, 0.55, 0.71], "energy_meV_per_cell": [0.0, 22.1, 65.2, 95.1, 82.0, 71.5], "polar_shift_A": [0.42, 0.34, 0.25, 0.13, 0.05, 0.0], "bonds_at_the_top_A": ["Sn: 1 S at 2.54, 1 S at 2.88, 1 S at 2.90, 1 S at 2.98, 1 S at 2.99", "Sn: 1 S at 2.56, 1 S at 2.70, 1 S at 2.71, 2 S at 3.19"], "largest_force_left_at_the_top_eV_per_A": 0.019}}, "r²SCAN+rVV10_structure_relaxed_from_a_polar_start": {"cell_A": [[4.3359, 0.0, 0.0], [0.0, 3.8854, 0.0], [0.0, 0.0, 17.0]], "fractional_positions": {"Sn": "0.0937 0.0000 0.5886; 0.5937 0.5000 0.4114", "S": "0.4972 0.5000 0.5609; 0.9972 0.0000 0.4391"}}, "run_times": ["r²SCAN+rVV10 relaxation in VASP, 3 runs (4 atoms): 426 to 1,069 s each on 16 vCPUs (AMD EPYC).", "r²SCAN+rVV10 relaxation in VASP, 6 runs (4 atoms): 380 to 1,038 s each on 8 vCPUs (AMD EPYC).", "r²SCAN+rVV10 single point and bands in VASP (4 atoms): 145 s on 16 vCPUs (Intel Xeon).", "r²SCAN+rVV10 elastic band in VASP (4 atoms): 1,139 s on 32 vCPUs (AMD EPYC).", "r²SCAN+rVV10 Berry phases in VASP (4 atoms): 433 s on 16 vCPUs (AMD EPYC).", "r²SCAN relaxation in VASP, 6 runs (4 atoms): 187 to 512 s each on 8 vCPUs (AMD EPYC, Intel Xeon).", "r²SCAN single point and bands in VASP (4 atoms): 134 s on 16 vCPUs (AMD EPYC).", "r²SCAN relaxation in VASP, 2 runs (4 atoms): 346 to 464 s each on 16 vCPUs (AMD EPYC, Intel Xeon).", "r²SCAN elastic band in VASP (4 atoms): 1,745 s on 32 vCPUs (AMD EPYC).", "r²SCAN Berry phases in VASP (4 atoms): 344 s on 16 vCPUs (AMD EPYC).", "PBEsol relaxation in VASP, 8 runs (4 atoms): 68 to 433 s each on 8 vCPUs (AMD EPYC, Intel Xeon).", "PBEsol single point and bands in VASP (4 atoms): 220 s on 16 vCPUs (AMD EPYC).", "PBEsol single point and bands with spin–orbit coupling in VASP (4 atoms): 221 s on 32 vCPUs (AMD EPYC).", "PBEsol elastic band in VASP (4 atoms): 628 s on 32 vCPUs (AMD EPYC).", "PBEsol Berry phases in VASP (4 atoms): 171 s on 16 vCPUs (Intel Xeon).", "LDA relaxation in VASP, 8 runs (4 atoms): 92 to 416 s each on 8 vCPUs (AMD EPYC, Intel Xeon).", "LDA single point and bands in VASP (4 atoms): 70 s on 16 vCPUs (AMD EPYC).", "LDA elastic band in VASP (4 atoms): 609 s on 32 vCPUs (Intel Xeon).", "LDA Berry phases in VASP (4 atoms): 166 s on 16 vCPUs (AMD EPYC).", "HSE06 single point in VASP, 4 runs (4 atoms): 316 to 1,332 s each on 32 vCPUs (AMD EPYC, Intel Xeon).", "r²SCAN+rVV10 single points with spin in VASP (4 atoms): 491 s on 16 vCPUs (Intel Xeon).", "r²SCAN+rVV10 single points with spin in VASP (4 atoms): 392 s on 8 vCPUs (Intel Xeon).", "HSE06 Berry phases in VASP (4 atoms): 1,031 s on 16 vCPUs (AMD EPYC)."]}